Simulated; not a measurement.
{"formula": "Tl2AtBr", "space_group": "R-3m", "property": "relaxed structure and formation energy", "method": {"name": "r²SCAN+rVV10", "program": "our DFT code", "known_error": "On compounds with a large volume per atom in our tests, it missed measured formation enthalpies by 0.06 eV per atom and volumes by 1.7% on average."}, "notes": ["A learned potential took the relaxation's first steps, and DFT finished it. No distortion of lower symmetry was looked for, except any that an order of spins or orbitals brings, so the crystal may be unstable against one.", "The values with spin–orbit coupling rest on a further run, with no atom moved. All the others leave it out. In our tests on six compounds, our DFT code and VASP differed by 0.01 eV per atom on average in the coupling's effect on the formation energy.", "The hull is built from a list of measured and predicted phases of these elements, in the same method. Most of those were relaxed by a learned potential and then loosely by DFT, which in a few left the potential's cell as it was.", "Our list of phases has no other structure of this formula, so none was compared.", "Nearly all the compounds of At from which the hull is built are copies of like elements' compounds, so a missing competing phase is likelier than usual.", "Spin–orbit coupling, left out unless a result names it, is strong in At. In our r²SCAN tests it raised four astatides' formation energies by 0.2 eV per At atom, lowered KAtF₄'s by as much, and narrowed the astatides' gaps by up to 0.9 eV.", "Astatine has no stable isotope, so this crystal is radioactive.", "Without spin–orbit coupling, the gap in r²SCAN+rVV10 of a halide of Tl or Pb is typically about 10% too narrow.", "With spin–orbit coupling a gap in r²SCAN+rVV10 is usually too narrow, so it needn't be nearer the real one than the gap without."], "values": {"formation_energy_eV_per_atom": -0.741, "energy_above_hull_meV_per_atom": 28, "band_gap_eV": 1.96, "gap_is_direct": true, "least_direct_gap_eV": 1.96, "density_g_per_cm3": 7.31, "volume_Å3_per_atom": 39.67, "magnetic_order": "none", "formation_energy_with_spin_orbit_eV_per_atom": -0.626, "band_gap_with_spin_orbit_eV": 1.34, "least_direct_gap_with_spin_orbit_eV": 1.34, "dimensions_of_bonding": 3, "is_polar": false, "nearest_neighbours_Å": {"Tl–Br": 3.31, "Tl–At": 3.53}, "neighbours": {"Tl": "3 Br at 3.31 Å and 3 At at 3.53 Å [TlBr₃At₃ octahedron, angles 87 to 95°]", "At": "6 Tl at 3.53 Å", "Br": "6 Tl at 3.31 Å"}, "lowest_mixture_of_other_formulas": [{"formula": "TlBr", "space_group": "Pm-3m", "share_of_atoms": 0.5, "formation_energy_eV_per_atom": -0.954, "structure_is_from": "the Materials Project"}, {"formula": "TlAt", "space_group": "Cmcm", "share_of_atoms": 0.5, "formation_energy_eV_per_atom": -0.584, "structure_is_by_analogy": true}], "energy_above_that_mixture_meV_per_atom": 28}, "structure": {"cell": {"a": 4.874, "c": 23.142}, "sites": [["Tl", "6c", 0, 0, 0.2416], ["At", "3a", 0, 0, 0], ["Br", "3b", 0, 0, 0.5]], "relaxed_in": "r²SCAN+rVV10", "before_relaxation": {"source": "a guess, made by putting other elements into another crystal's structure, with its cell estimated from like compounds, by learned potentials and a fit to DFT's volumes", "space_group": "R-3m", "cell": {"a": 4.889, "c": 24.048}, "sites": [["Tl", "6c", 0, 0, 0.2412], ["At", "3a", 0, 0, 0], ["Br", "3b", 0, 0, 0.5]]}}, "notes_on_the_results": {"notes": ["Through its 3 Br, Tl shares edges with 3 Tl, and corners with 9 Tl (Tl–Br–Tl 95 to 180°). That count leaves out At.", "The formation energy is relative to hcp Tl, solid At₂ (a calculated form, as the solid has never been made) and solid Br₂.", "The relaxed crystal is itself among the listed phases, one built by analogy with a form of Tl₂IBr.", "No moments survive from a start with parallel spins.", "The band gap is direct, at Γ."]}, "run_times": {"relaxation_and_ground_state": ["The learned potential PET-MAD, first guess at the structure, which DFT may not use (4 atoms): 17 s on 4 vCPUs (AMD EPYC).", "Our DFT code, r²SCAN+rVV10 single point, 2 runs (4 atoms): 10 s (32 k-points) and 22 s (64 k-points, spin-polarised) on 4 vCPUs (Intel Xeon).", "Our DFT code, r²SCAN+rVV10 relaxation, unconverged (4 atoms, 64 k-points, 30 steps): 2.5 min on 4 vCPUs (Intel Xeon).", "Our DFT code, r²SCAN+rVV10 relaxation, 2 runs (4 atoms): 14 s (64 k-points, 2 steps) and 1.8 min (256 k-points, 11 steps) on 4 vCPUs (Intel Xeon).", "Our DFT code, r²SCAN+rVV10 single point with band energies, 2 runs (4 atoms, 64 k-points): 8 s (bands at 48 k-points) and 9 s (bands at 9 k-points) on 4 vCPUs (Intel Xeon).", "Our DFT code, r²SCAN+rVV10+SOC single point with band energies (4 atoms, 32 k-points, bands at 7 k-points): 30 s on 4 vCPUs (Intel Xeon).", "Our DFT code, r²SCAN+rVV10+SOC single point with band energies (4 atoms, 32 k-points, with a search for the band edges over many further k-points): 20 s on 16 vCPUs (Intel Xeon).", "Together these used 30 vCPU-minutes."]}}